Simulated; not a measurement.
{"formula": "FrLiF2", "space_group": "C2/c", "property": "spin–orbit splittings at the band edges", "method": {"name": "r²SCAN with spin–orbit coupling", "program": "dft", "known_error": "In our tests on 11 semiconductors with no atom heavier than tellurium, r²SCAN's split-off energies were typically 5% under the measured ones (in Carrier and Wei, arXiv:cond-mat/0403409), while its gaps are usually too narrow, and its spin splittings have had only one test against measurement (Sakano et al., arXiv:1205.3005)."}, "notes": ["The bands, and so the gap, were made self-consistent with spin–orbit coupling, with no atom moved.", "The crystal has an inversion, which with time reversal keeps every level twofold, so no band's spins are split.", "The remaining notes are on the crystal's structure and ground state.", "Nearly all the compounds of Fr from which the hull is built are copies of like elements' compounds, so a missing competing phase is likelier than usual.", "The gap of a halide in r²SCAN is typically 25 to 35% too narrow, by our tests.", "With spin–orbit coupling a gap in r²SCAN is usually too narrow, so it needn't be nearer the real one than the gap without."], "structure": {"cell": {"a": 6.103, "b": 11.933, "c": 8.248, "beta": 91.46}, "sites": [["Fr", "8f", 0.2455, 0.093, 0.4301], ["Li", "8f", 0.2487, 0.2031, 0.8616], ["F", "4e", 0, 0.3269, 0.25], ["F", "4e", 0, 0.8448, 0.25], ["F", "8f", 0.2401, 0.3551, 0.928]], "relaxed_in": "r²SCAN", "starting_structure": "a guess, made by putting other elements into another crystal's structure, with its cell estimated from like compounds, by learned potentials and a fit to DFT's volumes"}, "values": {"r²SCAN_gap_without_the_coupling_eV": 6.54, "r²SCAN_gap_with_the_coupling_eV": 6.4, "valence_top_at": "Γ", "conduction_bottom_at": "Γ", "valence_spin_splitting_meV": 0, "valence_spin_splitting_coefficient_α_eV_Å": 0, "conduction_spin_splitting_meV": 0, "conduction_spin_splitting_coefficient_α_eV_Å": 0}, "ground_state": {"method": "r²SCAN", "program": "dft", "energy_above_hull_meV_per_atom": 0, "magnetic_order": "none"}, "notes_on_the_results": {"notes": ["Without the coupling, neither edge is a threefold level that lies clear of the other bands, so no split-off energy is given."]}, "run_times": {"this_property": ["r²SCAN+SOC single point with band energies (16 atoms, 45 k-points, with a search for the band edges over many further k-points): 3.7 min on 16 vCPUs (Intel Xeon)."]}}